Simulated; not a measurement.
{"subject": "Diffusion of one Na adatom on Si(100)-(2×1), with one Cl on each dimer atom", "series": ["Adatoms on Si(100)-(2×1), with one Cl on each dimer atom, in which the adatom changes"], "substrate": "The cell has Cl₈H₁₆Si₅₆ and one adatom, in 10.87 × 10.87 Å at 90°, and is 26.4 Å high. The slab was cut from the bulk crystal, with 7 atomic layers and an H-capped back. The lowest 2 layers and their H are held. Its lattice constants are r²SCAN+rVV10's. The clean slab was relaxed in each semilocal method, also from one random shake, which found nothing lower by over 0.02 eV.", "method": {"r²SCAN+rVV10": "Plane-wave PAW in the DFT code, with a cutoff of 510 eV (the middle of a smooth one), 2 × 2 k-points shifted off Γ, Gaussian smearing of 0.01 eV extrapolated to zero, and a dipole correction. Spin is collinear, with a free moment. Each site and saddle is converged to 0.03 eV/Å on DFT's own forces, and each saddle's DFT curvature along its path is negative or nearly zero, unless a doubt says otherwise. Forces had an SCF tolerance of 1e-6 eV an atom, which is looser than the default. Each energy had the default, and the program's search for lower electronic states.", "rev-vdW-DF2": "Converged in the same way in the same cell, with a cutoff of 510 eV. Its points began at r²SCAN+rVV10's, and it had no search of its own for other sites or paths.", "PBEsol": "Converged in the same way in the same cell, with a cutoff of 510 eV. Its points began at r²SCAN+rVV10's, and it had no search of its own for other sites or paths.", "HSE06+D3(BJ)": "Single points on r²SCAN+rVV10's structures, at 510 eV, with the search for lower electronic states. D3 has its published weights, under which its coefficients can jump along a path, so the barriers are HSE06's without it. Only each route's highest saddle was repeated.", "search": "The learned potential PET-MAD-S v1.6.0, corrected to this case's 24 r²SCAN+rVV10 points, proposed the structures. From 14 unlike places it found 2 sites and traced 3 paths between sites. Exchange with the surface's atoms isn't covered. Every energy here is DFT's, but which sites a saddle joins, and the stability of each point in other directions, rest on that corrected potential. Two uncorrected potentials also relaxed starts on and between the surface's caps, and gave no new low site. One more round let routes stop at minima beneath the surface that lie above the lowest site, and gave no clearly lower route on the corrected potential.", "left_out": "The energies have no zero-point or thermal part, and no spin–orbit coupling. The cell is neutral, and the surface has no defects but those named."}, "known_errors": ["Against 87 measured barriers on flat faces, mostly of metals, r²SCAN+rVV10's median error is 26% (0.08 eV), more often too high than too low, which misses our mark of 20%. Between cases that share an adatom or a substrate and differ by over 0.1 eV, it has the right order in 169 of 186 pairs, with a mean error of 47% of the mean difference. The measurements have errors too, and those of different laboratories sometimes differ severalfold. Only 9 of them aren't on metals (Ge(001), Si(001), TiO2(110), graphene), and there the median error is 31% (0.09 eV), or 26% in PBEsol.", "Against 26 measured adsorption energies of metal atoms, nearly all on metals, r²SCAN+rVV10's median error is 26% (0.53 eV; always guessing the measured median gives 15%), and it binds too strongly in 21. That misses our mark of 10%.", "A harder search from other starts, begun on another potential, was made for 19 random cases of this sort (4 slower ones, on the less symmetric faces above all, had not ended, and may do worse). It changed 1 of 18 barriers by over 0.03 eV (+0.12 eV), and 3 more had a value in only one of the searches. Rearranged structures are only met by chance, and it met one over 0.1 eV below the usual search's lowest in 4 of those cases. In one its lowest site was 0.1 eV (3%) lower.", "Thicker or wider slabs of this sort weren't tried with an adatom."], "meanings": "An adsorption energy is from the clean slab and the free atom, and is negative where the atom binds. A barrier for hopping is the highest saddle on the lowest route that was found from the adatom's lowest site to a copy of it, less that site's energy. A structure counts as rearranged, and not as a site, if an atom of the slab has left its place, or if the adatom lies over 2 Å below where it would touch the slab from above (by covalent radii). The capping Cl isn't counted in that height, so a site may lie between the caps or under them. At a site no such Cl has come off the slab.", "doubts": ["Some of these results are doubtful; see the notes after them."], "energies_eV": {"barrier for hopping, in the easiest direction": {"r²SCAN+rVV10": 0.632, "rev-vdW-DF2": 0.562, "PBEsol": 0.578, "HSE06": 0.56}, "adsorption energy": {"r²SCAN+rVV10": -2.379, "rev-vdW-DF2": -2.164, "PBEsol": -2.388, "HSE06+D3(BJ)": -2.442}}, "agreement_between_methods": ["The barrier for hopping spans 0.072 eV among these 4 methods, or 12% of their mean size.", "The adsorption energy spans 0.278 eV among these 4 methods, or 12% of their mean size.", "They agree on the sign of each energy that more than one of them gives."], "rates_per_second": {"about": "At 25, 100, 250 and 400 °C, for crossing one copy of that saddle from the site that its barrier counts from, by transition-state theory with no tunnelling or recrossing. Every method takes r²SCAN+rVV10's prefactors, which treat the adatom alone, on a held slab, as a quantum harmonic oscillator. The prefactors haven't been checked against measurements, and an error of 0.1 eV in a barrier changes a rate 49-fold at 25 °C and 5.6-fold at 400 °C.", "hopping, in the easiest direction": {"prefactor": "1.7e12, 1.7e12, 1.7e12, 1.7e12 (from vibrations of 1.8, 5.2 and 5.2 THz at the site, and 4.3 and 6.9 THz across the saddle)", "r²SCAN+rVV10": "3.5e1, 4.9e3, 1.4e6, 3.1e7", "rev-vdW-DF2": "5.3e2, 4.3e4, 6.5e6, 1.0e8", "PBEsol": "2.8e2, 2.6e4, 4.5e6, 7.9e7", "HSE06": "5.7e2, 4.6e4, 6.8e6, 1.1e8", "fastest_over_slowest": "16, 9.4, 4.9, 3.5"}}, "routes_in_r²SCAN+rVV10": {"barrier for hopping, in the easiest direction": "Routes of this height span the whole plane. On the corrected potential one of them has 2 moves, of 3.9 and 3.9 Å, and advances by (5.4, -5.4) Å."}, "sites_and_saddles_in_r²SCAN+rVV10": {"lowest site": {"nearest_neighbours_A": "4 Cl at 2.74", "height_over_the_clean_slab's_outermost_atom_A": -0.06, "most_displaced_atom_of_the_slab": "Si, by 0.11 Å", "adatom's_Bader_charge_e": 0.9, "adatom's_Hirshfeld_moment_muB": 0.0, "atoms_around_the_adatom_A": "Na 0.00 0.00 0.00; Cl 0.00 -2.74 0.02; Cl -2.74 0.00 0.02; Cl 2.74 0.00 0.02; Cl 0.00 2.74 0.02; Si -1.43 1.43 -3.12; Si 1.43 -1.43 -3.12; Si -3.25 0.52 -1.97; Si -0.52 3.25 -1.97; Si 0.52 -3.25 -1.97; Si 3.25 -0.52 -1.97"}, "saddle of the hop": {"energy_over_the_lowest_site_eV": 0.632, "nearest_neighbours_A": "2 Cl at 2.55", "height_over_the_clean_slab's_outermost_atom_A": 1.18, "most_displaced_atom_of_the_slab": "Cl, by 0.31 Å", "adatom's_Hirshfeld_moment_muB": 0.0, "adatom's_rough_share_of_the_motion_along_the_path": 0.94, "atoms_around_the_adatom_A": "Na 0.00 0.00 0.00; Cl -1.53 -1.60 -1.27; Cl 1.60 1.53 -1.27; Si -0.80 -1.98 -3.27; Si 1.98 0.80 -3.27; Si 0.11 -0.11 -4.34; Cl -3.99 1.30 -1.21; Cl -1.30 4.00 -1.21"}, "other site 1": {"energy_over_the_lowest_site_eV": 0.082, "nearest_neighbours_A": "1 Cl at 2.75, 3 Cl at 2.76", "height_over_the_clean_slab's_outermost_atom_A": 0.69, "most_displaced_atom_of_the_slab": "Si, by 0.12 Å", "adatom's_Bader_charge_e": 0.9, "adatom's_Hirshfeld_moment_muB": 0.0, "atoms_around_the_adatom_A": "Na 0.00 0.00 0.00; Cl 2.66 0.03 -0.72; Cl -0.04 -2.66 -0.72; Cl 0.02 2.66 -0.72; Cl -2.67 -0.03 -0.72; Si 2.20 0.52 -2.74; Si 0.51 2.21 -2.74; Si -0.53 -2.21 -2.74; Si -2.22 -0.52 -2.74"}}, "clean_surface": {"band_edges_on_a_Γ_centred_2x2_mesh_from_the_vacuum_eV": {"r²SCAN+rVV10": [-6.15, -4.9], "HSE06+D3(BJ)": [-6.49, -4.8]}, "the_same_at_the_k_points_of_the_adatom's_runs,_which_can_miss_the_edges": {"r²SCAN+rVV10": [-6.22, -4.71], "HSE06+D3(BJ)": [-6.55, -4.6]}}, "free_atom": {"moment_muB": {"r²SCAN+rVV10": 1.0, "rev-vdW-DF2": 1.0, "PBEsol": 1.0, "HSE06+D3(BJ)": 1.0}}, "notes_on_the_results": {"doubts": ["In r²SCAN+rVV10 the lowest site, saddle of the hop and other site 1 have partly filled or nearly touching levels, so the energy and moment there may depend on the cell and the k-mesh, and no polaron was sought.", "In HSE06+D3(BJ) the lowest site and saddle of the hop have partly filled or nearly touching levels, so the energy and moment there may depend on the cell and the k-mesh, and no polaron was sought."]}, "run_times": ["r²SCAN+rVV10 relaxation of a clean slab (80 atoms): 61 s on 16 vCPUs (AMD EPYC).", "search for sites and paths on the learned potential PET-MAD-S v1.6.0 (81 atoms): 349 s on 8 vCPUs (AMD EPYC).", "r²SCAN+rVV10 single points that steer the search in the DFT code, 8 runs (81 atoms): 9 to 23 s each on one H100.", "search for sites and paths on the learned potential PET-MAD-S v1.6.0, corrected to the DFT points so far, 4 runs (81 atoms): 148 to 448 s each on 8 vCPUs (AMD EPYC, Intel Xeon).", "r²SCAN+rVV10 points that settle a minimum, and its search for lower states, in the DFT code, 2 runs (81 atoms): 38 to 64 s each on one H100.", "r²SCAN+rVV10 points that settle a saddle, and its search for lower states, in the DFT code, 2 runs (81 atoms): 29 to 38 s each on one H100.", "search for sites between the caps, on the learned potential PET-MAD-S v1.6.0 (81 atoms): 564 s on 16 vCPUs (AMD EPYC).", "search for sites between the caps, on the learned potential PET-OMat-S v1.0.0 (81 atoms): 45 s on 16 vCPUs (AMD EPYC).", "r²SCAN+rVV10 single point of a clean slab, with the search for lower states, in the DFT code (80 atoms): 48 s on 16 vCPUs (AMD EPYC).", "r²SCAN+rVV10 states of a free atom in the DFT code (1 atoms): 128 s on 8 vCPUs (Intel Xeon).", "r²SCAN+rVV10 single point of a clean slab, for its band edges, in the DFT code (80 atoms): 9 s on one H200.", "r²SCAN+rVV10 single points for the adatom's vibrations in the DFT code, 2 runs (81 atoms): 15 to 16 s each on one H100.", "rev-vdW-DF2 relaxation of a clean slab, 2 runs (80 atoms): 29 to 65 s each on 16 vCPUs (AMD EPYC).", "rev-vdW-DF2 single point of a clean slab, with the search for lower states, in the DFT code (80 atoms): 61 s on 16 vCPUs (AMD EPYC).", "rev-vdW-DF2 states of a free atom in the DFT code (1 atoms): 24 s on 8 vCPUs (AMD EPYC).", "rev-vdW-DF2 points that settle a minimum, and its search for lower states, in the DFT code, 2 runs (81 atoms): 28 to 50 s each on one H100.", "rev-vdW-DF2 points that settle a saddle, and its search for lower states, in the DFT code, 2 runs (81 atoms): 27 to 30 s each on one H100.", "PBEsol relaxation of a clean slab, 2 runs (80 atoms): 17 to 48 s each on 16 vCPUs (AMD EPYC).", "PBEsol single point of a clean slab, with the search for lower states, in the DFT code (80 atoms): 51 s on 16 vCPUs (AMD EPYC).", "PBEsol states of a free atom in the DFT code (1 atoms): 26 s on 8 vCPUs (Intel Xeon).", "PBEsol points that settle a minimum, and its search for lower states, in the DFT code, 2 runs (81 atoms): 20 to 23 s each on one H100.", "PBEsol points that settle a saddle, and its search for lower states, in the DFT code, 2 runs (81 atoms): 24 to 25 s each on one H100.", "HSE06+D3(BJ) single point of a clean slab, with the search for lower states, in the DFT code (80 atoms): 27 s on one H200.", "HSE06+D3(BJ) states of a free atom in the DFT code (1 atoms): 64 s on 8 vCPUs (Intel Xeon).", "HSE06+D3(BJ) single point of a clean slab, for its band edges, in the DFT code (80 atoms): 8 s on one H200.", "HSE06+D3(BJ) single points, with the search for lower states, in the DFT code (81 atoms): 39 s on one H100."]}